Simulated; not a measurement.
{"formula": "TaMnGa", "space_group": "Imma", "property": "Bader charges", "method": {"name": "r²SCAN, with Bader's analysis of the density", "program": "our DFT code", "known_error": "In our tests on over 100 crystals, our DFT code's and VASP's mean charges of an element differed by 0.01 e in the median, and by about 0.3 e at most, in perchlorates, where our DFT code's match a calculation with all the electrons."}, "notes": ["A Bader charge is not an oxidation state: in a salt it's usually smaller, and in an alloy it also counts how the atoms share the space.", "Our own script averages the atoms' charges, and gives any maximum of the density on a bond between two like atoms of a non-metal or metalloid to those atoms.", "Electrons between the atoms, as in an electride, count as an atom's unless the density has a maximum there.", "The values leave out spin–orbit coupling.", "The remaining notes are on the crystal's structure and ground state.", "r²SCAN can give a metal moments that are too large, or that the real one lacks, and can choose the wrong order.", "r²SCAN's large moments on Mn made several metals' volumes over 5% too large in our tests."], "structure": {"cell": {"a": 4.925, "b": 5.103, "c": 7.098}, "sites": [["Ta", "4e", 0, 0.25, 0.6299], ["Mn", "4c", 0.25, 0.25, 0.25], ["Ga", "4a", 0, 0, 0]], "relaxed_in": "r²SCAN", "starting_structure": "a calculated one from the Alexandria database"}, "values": {"mean_charges_e": {"Ta": 0.58, "Mn": -0.07, "Ga": -0.51}, "mean_basin_volumes_Å3": {"Ta": 17.1, "Mn": 12.9, "Ga": 14.7}}, "ground_state": {"method": "r²SCAN", "program": "our DFT code", "energy_above_hull_meV_per_atom": 17, "magnetic_order": "antiferromagnetic"}, "run_times": {"this_property": ["Our DFT code, r²SCAN single point with Bader charges (12 atoms, 490 k-points, spin-polarised): 21 s on 16 vCPUs (AMD EPYC)."]}}